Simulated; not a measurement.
{"formula": "CaFe6Ge6", "space_group": "P6/mmm", "property": "magnetic ground state among collinear orders", "method": {"name": "r²SCAN", "program": "dft", "known_error": "On metals of V to Ni other than oxides and halides in our tests, it told rightly whether a magnet has a net moment or is an antiferromagnet in 82 of 96, made strong magnets' net moments 14% too large on average, and gave moments to 13 of 22 that have no magnetic order. Its competing phases and elements may have used any of our builds. Put on one zero, their energies agreed within 0.13 meV per atom in nine of ten, but about one magnetic run in fifty ended in another state."}, "notes": ["The moments are spins alone, and a site's is that within a sphere whose radius is about 0.4 of its atom's shortest bond.", "A label such as Ge3 counts that element's sites, in the structure's order.", "r²SCAN puts the magnetic metals Cr, Fe and Co too low in energy beside many of their compounds, so one that has been made can seem unstable, most of all where that element is among its competing phases.", "Plain r²SCAN's moments in the antiferromagnetic metals that we tested were about right where the measured ones are large, but 1 to 2 μB too high where those are about 2 μB or less. Plain r²SCAN also gives moments, small or large, to many metals that have no magnetic order."], "caution": "Some of these results are doubtful; see the notes after them.", "values": {"magnetic_order": "antiferromagnetic", "kind_of_order_is_decided_in_this_method": true, "net_moment_μB_per_formula_unit": 0.0, "site_moments_μB": {"Fe": [2.55, -2.55], "Ge3": [0.05, -0.05]}, "list_of_orders": [{"order": "the ground state's order (spins opposed in none of the Fe–Fe pairs at 2.55 Å, all at 4.10 Å and all at 4.13 Å)", "energy_meV_per_magnetic_atom": -22}, {"order": "spins opposed in none of the Fe–Fe pairs at 2.55 Å, none at 4.10 Å and all at 4.13 Å", "energy_meV_per_magnetic_atom": -7.7}, {"order": "parallel spins", "energy_meV_per_magnetic_atom": 0}, {"order": "spins opposed in none of the Fe–Fe pairs at 2.55 Å, all at 4.10 Å and none at 4.13 Å", "energy_meV_per_magnetic_atom": 12.0}]}, "structure": {"cell": {"a": 5.12, "c": 8.164}, "sites": [["Ca", "1a", 0, 0, 0], ["Fe", "6i", 0.5, 0, 0.2507], ["Ge", "2c", "1/3", "2/3", 0], ["Ge", "2d", "1/3", "2/3", 0.5], ["Ge", "2e", 0, 0, 0.3466]], "relaxed_in": "r²SCAN", "starting_structure": "a guess, made by putting other elements into another crystal's structure, and relaxing or resizing it with learned potentials"}, "ground_state": {"method": "r²SCAN", "program": "dft", "energy_above_hull_meV_per_atom": 26}, "notes_on_the_results": {"notes": ["By their coarse meshes of k-points, the list's energies can be several meV off.", "Spins are parallel out to 2.56 Å, and opposed in all of the Fe–Fe pairs at 4.07 Å and in all at 4.09 Å. The spins form alternating (001) layers, 4.1 Å apart.", "This is the lowest state found from 14 collinear starts. The list's distances and energies, per Fe, are from rougher runs with fewer k-points, on the structure relaxed from parallel spins. With the two compared states relaxed and with the full k-points, this state lies 19.4 meV per Fe below parallel spins. The list leaves out further states, from +125 up."]}}